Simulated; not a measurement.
{"film": "amorphous In–Al–Zn oxide (In:Al:Zn = 3:1:2)", "atoms_in_a_cell": {"In": 33, "Al": 11, "Zn": 22, "O": 88}, "method": "Plane-wave PAW calculations in our DFT code, on periodic amorphous cells of 52 to 72 metal atoms, which a learned potential quenched and r²SCAN relaxed. The other methods are single points there, and the nuclei are at rest. DD-PBE0 has 1/ε∞ of exact exchange, and HISS is a double range-separated hybrid. DD-RSH-CAM has Thomas and Fermi's range here, counting any filled outer d shells, which isn't fitted to ε(q) as the published method's is. In the gaps that share is 0.274 and that range 1.27 Å⁻¹, while for ε∞ DD-PBE0's share is 1.11 over r²SCAN's ε∞ of the cell. The structures are from the one k-point (¼, ¼, ¼), and the levels and masses from a 2×2×2 mesh that includes Γ. Permittivities are by perturbation theory, with the field on a shifted 2×2×2 mesh in r²SCAN, and at that one k-point in DD-PBE0, which lowered a hybrid's ε∞ by 1% in a cell of InGaZnO₄. The middle of the smooth cutoff is at 540 eV, or 510 in the hybrids and 570 in TASK, and the ageing's trials were at 330.", "film's_making": "The film is modelled by 6 cubic and periodic cells of 154 atoms, with no surface and no hydrogen of their own. They're fully oxidised (In at +3, Al at +3, Zn at +2), so no cation dopes them, and they have no carriers. A learned potential cooled each from a melt, at 30 K/ps from 1,900 to 700 K, at no pressure. Its cations began mixed at random, and cells so small can't show whether they would separate. r²SCAN relaxed the cells to zero pressure, though a cube keeps a shear stress, mostly of 1 to 2 GPa, and aged them: it put a vacancy (neutral, and +2) or a proton at each O, or a hydride beside each metal atom, relaxed, undid that and relaxed again, and kept forms that were over 0.04 eV lower with no O–O or metal–metal bond. A wider search can still find lower ones. A sputtered or ALD film isn't made so, and its structure may differ.", "definitions": "The gap is from the highest filled level to the lowest empty one. The former is a localised tail state, so it isn't a Tauc gap. An edge's zero is the electrostatic potential within 0.5 Å of the O nuclei, less the free atom's, as a mean. It depends on the PAW datasets, so only changes between films in one method mean anything. Those aren't band offsets, since the zero moves with O's neighbours, as a core level does. The mass is the mean of three at the conduction band's minimum, with no carriers. The ions' part is harmonic and at fixed strain, and one soft mode can raise it greatly, so a film's is its cells' median. A metal atom is bonded to each O within 2.65 Å for In, 2.35 Å for Al and 2.5 Å for Zn. The number of atoms that a state is spread over is the inverse of the sum of their shares' squares. Bragg strength is the mean of the three largest |⟨exp(ik·r)⟩|², and crystal-like atoms are counted by Steinhardt's q₆, each for the more ordered of the cations and the anions. A cell that passed 0.35 or 25% was dropped.", "known_errors": "The following tests are of the same methods in amorphous In–Ga–Zn oxides, and not in this film. In one cell of InGaZnO₄, Γ alone gave gaps within 0.05 eV (1.1%) of this mesh's in r²SCAN, TASK, HSE06, PBE0, DD-RSH-CAM and G₀W₀, and finer meshes raised r²SCAN's ε∞ by 0.4%. G₀W₀'s gap there, at Γ, was 21% wider from HSE06 than from r²SCAN. Before any ageing, eight cells of InGaZnO₄ that were three times as large had mean gaps at Γ 11 ± 4% narrower in r²SCAN and 7 ± 2% in HSE06 than eight of 168 atoms (with standard errors). So the gap isn't converged in size, probably since a larger cell holds a deeper tail state. In r²SCAN those cells were 1.3 ± 0.8% denser, and their mean bonds 0.1 to 0.2% longer. For ten cells drawn at random across the films, r²SCAN in VASP (at 600 eV, with its own PAW datasets) gave gaps at Γ 1.2 to 2.7% narrower than our DFT code's, and pressures of 0.8 to 1.1 GPa, which our DFT code's stiffnesses turn into 0.8 to 1.2% more volume. With harder datasets, at 750 eV and Γ alone, one of them had −0.6 GPa.", "lab_check": "Measured amorphous oxides with Sn, Si or Mg were compared with the nearest of our films, or with a mean of two. Films with W, Al, Hf or any other added cation weren't checked, nor were any masses, edges or permittivities. Four densities, of In–Si and In–Sn oxides, were 7.2% off in r²SCAN (root mean square), and their changes by 60% of the measured ones, which misses our bars of 5 and 50%. In–Si's three were 5 to 9% too high and In–Sn's 4% too low, but they were measured in different ways. With no bar set, ours were 16 and 21% denser than an ALD Sn–Zn oxide and SnO₂ from solution. The peaks of nine In–O, Sn–O and Zn–O bond lengths were 0.8% off (root mean square), within our bar of 2%. Against six measured gaps of oxides with Sn or Mg, HSE06's were 17 to 45% too narrow (31% on average), which misses our bar of 15%, r²SCAN's 63% and TASK's 36%, while DD-RSH-CAM's were on average 18% too wide. HISS's and DD-PBE0's were 12 and 15% off, either way (root mean squares). No method gave the changes from film to film better than guessing none, though the papers' ways of reading a gap differ by about as much as their films do. A measured gap is an extrapolated onset, which leaves out the tail states that set these.", "cell": 6, "structure_in_r²SCAN": {"cube's_side_Å": 12.4054, "positions_Å": ["In 4.011 10.274 5.013", "In 1.725 0.150 6.143", "In 5.443 3.598 10.961", "In 9.406 11.219 8.314", "In 7.089 5.155 8.408", "In 6.785 4.622 2.206", "In 9.823 9.064 4.737", "In 3.948 5.754 0.388", "In 1.983 8.255 10.707", "In 0.375 11.655 8.987", "In 6.736 8.371 0.898", "In 6.645 12.336 10.392", "In 2.660 4.561 5.978", "In 12.188 6.987 6.443", "In 3.865 5.588 8.782", "In 3.023 0.748 11.159", "In 10.378 4.565 0.657", "In 8.868 0.308 3.856", "In 11.817 2.766 10.325", "In 8.547 5.697 5.741", "In 5.488 11.549 1.270", "In 9.701 2.685 7.204", "In 3.198 8.923 1.467", "In 2.805 8.837 7.821", "In 2.677 12.235 2.627", "In 10.063 5.782 9.808", "In 0.503 10.984 12.367", "In 7.755 1.937 0.530", "In 3.987 2.381 1.594", "In 6.995 1.052 6.917", "In 12.219 8.370 2.663", "In 9.897 10.319 1.136", "In 9.796 3.361 3.763", "Al 2.268 3.690 11.153", "Al 10.107 0.266 10.903", "Al 9.106 6.853 2.739", "Al 4.397 2.586 8.178", "Al 4.209 5.031 3.672", "Al 4.195 10.084 11.246", "Al 5.408 7.696 3.349", "Al 8.144 8.626 10.796", "Al 7.758 5.738 12.040", "Al 6.958 10.445 3.950", "Al 5.605 8.298 9.244", "Zn 8.643 3.016 10.341", "Zn 12.018 3.900 5.890", "Zn 0.870 2.843 0.923", "Zn 11.658 8.575 9.445", "Zn 1.322 2.583 8.011", "Zn 10.572 1.120 1.247", "Zn 5.222 7.128 6.270", "Zn 0.831 6.138 12.399", "Zn 4.181 12.086 8.399", "Zn 6.183 1.261 3.372", "Zn 0.969 2.316 3.864", "Zn 9.239 8.148 7.889", "Zn 12.071 11.610 3.348", "Zn 12.048 5.451 3.158", "Zn 3.991 1.949 5.115", "Zn 10.973 7.627 12.375", "Zn 6.482 3.798 5.514", "Zn 2.207 7.487 4.530", "Zn 6.511 10.186 7.268", "Zn 0.063 9.834 5.998", "Zn 11.406 0.754 5.994", "Zn 0.804 5.637 8.870", "O 11.423 2.851 1.309", "O 2.645 5.625 4.155", "O 6.162 2.534 1.845", "O 10.001 5.288 2.691", "O 4.558 11.608 10.508", "O 8.787 7.246 4.456", "O 0.275 0.610 4.501", "O 3.774 2.691 11.889", "O 9.577 1.785 11.700", "O 6.868 11.818 2.831", "O 0.769 5.164 6.783", "O 1.774 0.691 8.129", "O 11.058 10.435 9.287", "O 9.552 8.030 9.879", "O 4.784 7.519 1.682", "O 8.412 9.759 7.237", "O 4.094 1.440 9.430", "O 4.932 1.649 6.796", "O 1.266 2.177 11.467", "O 12.050 6.498 1.464", "O 6.551 5.702 6.387", "O 1.406 11.884 10.797", "O 12.052 3.719 3.956", "O 10.870 11.868 12.285", "O 10.079 4.323 5.809", "O 10.009 1.643 5.017", "O 5.693 6.567 9.151", "O 0.038 7.503 11.068", "O 8.022 4.941 10.350", "O 1.800 4.525 0.255", "O 2.266 6.968 9.040", "O 6.931 9.328 9.724", "O 6.641 8.943 3.050", "O 3.773 0.305 0.772", "O 2.121 2.416 5.515", "O 3.325 10.842 7.116", "O 1.465 8.429 6.190", "O 9.945 8.426 2.472", "O 2.448 11.477 4.585", "O 5.667 6.003 3.661", "O 8.268 4.117 0.569", "O 9.041 0.640 7.394", "O 4.196 4.442 2.033", "O 5.967 5.073 0.007", "O 10.803 8.559 6.542", "O 8.439 9.444 12.398", "O 11.634 6.711 8.546", "O 3.042 3.636 7.828", "O 10.060 3.514 9.116", "O 11.913 2.373 7.105", "O 1.983 1.990 2.247", "O 2.597 9.900 12.087", "O 8.975 1.864 2.336", "O 7.699 6.561 1.687", "O 11.726 9.871 4.173", "O 1.156 3.897 9.623", "O 7.130 7.348 11.519", "O 6.943 2.151 10.793", "O 6.916 0.040 0.067", "O 4.266 1.127 3.413", "O 10.297 11.889 2.467", "O 4.626 3.808 4.879", "O 1.848 8.504 2.926", "O 9.574 6.337 12.082", "O 8.877 6.219 7.833", "O 0.916 11.507 1.875", "O 12.258 11.548 6.829", "O 5.989 10.644 5.387", "O 4.091 8.815 10.046", "O 5.436 3.860 8.866", "O 7.587 3.200 7.147", "O 8.623 10.672 4.439", "O 12.239 6.952 4.345", "O 5.142 8.704 7.540", "O 8.700 11.923 10.159", "O 4.096 10.530 2.627", "O 6.268 11.975 8.267", "O 11.341 0.813 9.763", "O 11.750 9.338 0.707", "O 2.564 7.241 0.088", "O 5.323 9.780 0.147", "O 7.245 1.268 4.898", "O 11.360 4.607 11.202", "O 3.595 4.903 10.746", "O 1.218 9.513 9.101", "O 7.804 4.225 4.076", "O 4.336 8.192 4.681", "O 3.624 6.240 6.814"], "greatest_shear_stress_from_being_held_cubic_GPa": 2.2}, "network_in_r²SCAN": {"percent_of_atoms_by_their_number_of_bonds": {"In": {"4": 3, "5": 36, "6": 55, "7": 6}, "Al": {"4": 82, "5": 9, "6": 9}, "Zn": {"4": 86, "5": 14}, "O": {"2": 1, "3": 30, "4": 69}}, "bonds'_quartiles_Å": {"In–O": [2.113, 2.178, 2.244], "Al–O": [1.753, 1.781, 1.808], "Zn–O": [1.937, 1.988, 2.059]}, "percent_of_linked_polyhedra_that_share": {"a corner": 77, "an edge": 22, "a face": 1}, "radius_of_a_cell's_widest_void_to_the_nuclei_Å": 2.4, "Bragg_strength": 0.16, "percent_of_crystal-like_atoms": 2, "mean_Bader_charges_e": {"In": 1.94, "Al": 2.57, "Zn": 1.3, "O": -1.37}}, "edge_states_in_HSE06": {"highest_filled": {"atoms_that_it_is_spread_over": 20, "percent_on": {"In": 3, "Al": 0, "Zn": 12, "O": 85}}, "lowest_empty": {"atoms_that_it_is_spread_over": 136, "percent_on": {"In": 31, "Al": 3, "Zn": 15, "O": 50}}}, "warnings_on_these_values": ["permittivities: soft_polar_mode", "DD-PBE0's ε∞: coarse_field_mesh"], "values": {"gap, in eV": {"r²SCAN": 1.39, "TASK": 2.3, "HSE06": 2.46, "HISS": 3.39, "DD-PBE0": 3.39, "DD-RSH-CAM": 4.17}, "valence edge against a reference at the O atoms, in eV": {"r²SCAN": -10.38, "TASK": -10.89, "HSE06": -11.19, "HISS": -12.22, "DD-PBE0": -11.77, "DD-RSH-CAM": -12.59}, "conduction edge against a reference at the O atoms, in eV": {"r²SCAN": -8.98, "TASK": -8.59, "HSE06": -8.72, "HISS": -8.83, "DD-PBE0": -8.39, "DD-RSH-CAM": -8.42}, "electron's effective mass, in m₀": {"r²SCAN": 0.228, "TASK": 0.28, "HSE06": 0.25}, "optical permittivity ε∞": {"r²SCAN": 4.2, "DD-PBE0": 3.76}, "ions' part of the static permittivity": {"r²SCAN": 11.1}, "density, in g/cm³": {"r²SCAN": 6.03}, "mean In–O bond, in Å": {"r²SCAN": 2.194}, "mean Al–O bond, in Å": {"r²SCAN": 1.803}, "mean Zn–O bond, in Å": {"r²SCAN": 2.012}, "mean number of bonds of In": {"r²SCAN": 5.64}, "mean number of bonds of Al": {"r²SCAN": 4.27}, "mean number of bonds of Zn": {"r²SCAN": 4.14}, "mean number of bonds of O": {"r²SCAN": 3.68}}, "ageing_in_r²SCAN": {"trials": 514, "distinct_lower_forms_found,_summed_over_their_rounds": 2, "lower_forms_taken": 1, "each_cell's_fall_in_energy_eV": [0.1], "like_trials_afterwards_at_random_sites": 24, "falls_of_over_0.04_eV_in_those": []}, "note_on_the_runs": "A run of the ageing, or of its test, holds up to about 50 relaxations, of which only the longest gives the steps and atoms below. A figure in a warning there is one run's.", "run_times": ["anneals by molecular dynamics, and relaxations with a learned potential, and not DFT, 3 runs (154 atoms): 113 to 905 s each on one shared H100.", "r²SCAN relaxation of the atoms and the volume, in our DFT code, 2 runs (154 atoms): 221 to 249 s each on 16 vCPUs (Intel Xeon).", "rough r²SCAN relaxations that age the cell, in our DFT code, 172 runs (153 to 155 atoms): 91 to 1,177 s each on 8 vCPUs (AMD EPYC, Intel Xeon).", "r²SCAN relaxations of the ageing's lower forms, in our DFT code (154 atoms): 89 s on 16 vCPUs (Intel Xeon).", "permittivities by perturbation theory, in r²SCAN and then DD-PBE0, in our DFT code (154 atoms): 81 s on one H100.", "single points in r²SCAN, TASK, HSE06, HISS, DD-PBE0, DD-RSH-CAM, with the search for lower states, in our DFT code (154 atoms): 154 s on one H100.", "effective masses by perturbation theory, in r²SCAN, TASK and HSE06, in our DFT code (154 atoms): 19 s on one H100.", "r²SCAN relaxations that test the cell's ageing, in our DFT code (155 atoms): 1,160 s on 16 vCPUs (AMD EPYC)."]}